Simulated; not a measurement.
{"formula": "Nb2AuSn", "space_group": "P4/mmm", "property": "electric field gradients and quadrupole couplings", "method": {"name": "r²SCAN", "program": "dft", "known_error": "These runs use's own PAW data, which differ from the ground state's."}, "notes": ["The gradients are for atoms at rest. Vzz is the tensor's principal value of largest size. A coupling is the size of eQVzz/h, for the isotope's tabulated quadrupole moment Q (Stone, IAEA, INDC(NDS)-0833, 2021).", "Spin–orbit coupling is left out, which can move the gradients at and beside Au and Sn. In our tests it moved some heavy elements' by next to nothing, and Bi's in Bi₂Se₃ by over half."], "caution": "Some of these results are doubtful; see the notes after them.", "values": {"sites": {"Nb": {"Vzz_1e21_V_per_m2": -6.35, "asymmetry": 0.79, "isotope": "93Nb", "quadrupole_coupling_size_MHz": 49.1, "highest_NQR_line_MHz": 7.77}, "Au": {"Vzz_1e21_V_per_m2": -26.7, "asymmetry": 0.0, "Vzz_axis": "along c", "isotope": "197Au", "quadrupole_coupling_size_MHz": 353, "highest_NQR_line_MHz": 176}, "Sn": {"Vzz_1e21_V_per_m2": -15.3, "asymmetry": 0.0}}}, "structure": {"cell": {"a": 4.06, "c": 4.459}, "sites": [["Nb", "2e", 0, 0.5, 0.5], ["Au", "1a", 0, 0, 0], ["Sn", "1c", 0.5, 0.5, 0]], "relaxed_in": "r²SCAN", "starting_structure": "a calculated one from the Alexandria database"}, "ground_state": {"method": "r²SCAN", "program": "dft", "energy_above_hull_meV_per_atom": 33, "magnetic_order": "none"}, "notes_on_the_results": {"notes": ["By Löwdin's projections in the DFT code, Au's d orbitals hold 9.53 electrons, and dxy + dx²−y² − (dxz + dyz)/2 − dz² is +0.03, with z along the axis of Vzz. These counts move charge from anions to cations, so they compare only between sites with like neighbours, and to about 0.03 electron. A positive imbalance makes Vzz more positive, but uneven p orbitals, which aren't counted, often outweigh it.", "The gradient at Au is less sure than the known error says. Those of linear gold(I) were 11 to 38% too small, and those of square-planar gold(III) up to 1.9 mm/s off, most of all where the measured one is near zero.", "At Nb and Sn, a coarser mesh of k-points may change the gradient by up to a quarter, or by 0.04 × 10²¹ V/m² where it is small.", "The remaining notes are on the crystal's structure and ground state.", "The crystal lies 33 meV per atom above another structure of this formula, one from Alexandria in space group I4/mmm."]}, "run_times": {"this_property": ["r²SCAN single point with electric field gradients (4 atoms, 13,328 k-points): 47 s on 4 vCPUs (Intel Xeon).", "r²SCAN single point with electric field gradients on a coarser k-mesh as a check (4 atoms, 5,096 k-points): 34 s on 4 vCPUs (Intel Xeon).", "r²SCAN single point (4 atoms, 2,816 k-points): 26 s on 4 vCPUs (Intel Xeon).", "Together these used 7.1 vCPU-minutes."]}}